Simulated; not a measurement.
{"formula": "LaIr4B4", "space_group": "P4_2/n", "property": "Seebeck coefficient against doping and temperature", "of": {"carriers": "holes"}, "method": {"name": "Boltzmann equation at a constant relaxation time, on HSE06's bands with spin–orbit coupling, as our own script fitted them to its levels and r²SCAN's", "program": "The DFT code and BoltzTraP2 26.3.1", "known_error": "In our tests on five undoped semimetals at 300 K, it had the wrong sign in two, and missed the measured coefficients by 8 to 79 μV/K, while it gave another, Fe₂VAl, a false gap of about 1 eV. In later tests with the DFT code on ScAs and WSi₂, whose bands overlap by over 1 eV, it had the right signs, and missed their small coefficients by up to 7 μV/K. Our only test on a doped crystal whose bands overlap by over 0.1 eV in r²SCAN was Cu₃SbSe₄, which is really a semiconductor, and there it missed measured coefficients by up to 370 μV/K."}, "notes": ["Each mass is that of one parabolic band with as many holes and the same conductivity or Seebeck coefficient. Those are of the holes alone, and count the undoped crystal's own among them. The Seebeck mass is null where no such band was found.", "The values without an axis are for grains of all orientations side by side.", "While one sign of carrier conducts, the coefficient depends on how the relaxation time changes with energy, and not on its length. The second set of values has scattering in proportion to the density of states, which in doped crystals missed measurements by more, nearly always falling short, and sometimes had the wrong sign. Among undoped semimetals it had the measured sign in CoSi, NbP, NbAs, TaAs and ScAs, but on r²SCAN's bands not in Fe₂VAl.", "Doping only moves the Fermi level in the static crystal's bands, which is crude at 10²¹ per cm³. Phonon drag and polarons are left out, and whether the crystal can be so doped or so heated isn't calculated.", "The remaining notes are on the crystal's structure and ground state.", "A real form can lie above another if it is made at high pressure or temperature. DFT can also misrank two forms, as r²SCAN puts rutile above anatase, and hcp Co above bcc."], "caution": "Some of these results are doubtful; see the notes after them.", "structure": {"origin_choice": 2, "cell": {"a": 7.717, "c": 3.96}, "sites": [["La", "2a", 0.25, 0.25, 0.25], ["Ir", "8g", 0.0909, 0.6408, 0.1438], ["B", "8g", 0.0296, 0.9082, 0.1445]], "relaxed_in": "r²SCAN", "starting_structure": "a measured one from the Crystallography Open Database"}, "values": {"net_doping_per_cm3": [1e+18, 1e+19, 1e+20, 1e+21], "seebeck_coefficient_microvolt_per_K": {"300 K": [5, 5, 4, -5], "600 K": [8, 8, 7, 5], "900 K": [13, 13, 13, 13]}, "seebeck_coefficient_with_scattering_by_density_of_states_microvolt_per_K": {"300 K": [1, 1, 3, 19], "600 K": [9, 9, 9, 10], "900 K": [9, 9, 9, 3]}, "seebeck_coefficient_by_axis_microvolt_per_K": {"a": {"300 K": [-20, -20, -21, -33], "600 K": [-36, -36, -36, -35], "900 K": [-42, -42, -42, -37]}, "c": {"300 K": [14, 14, 13, 2], "600 K": [23, 23, 22, 15], "900 K": [33, 33, 32, 27]}}, "conductivity_over_relaxation_time_1e18_per_ohm_m_s": {"300 K": [120, 120, 120, 120], "600 K": [110, 110, 110, 110], "900 K": [110, 110, 110, 110]}, "conductivity_over_relaxation_time_by_axis_1e18_per_ohm_m_s": {"a": {"300 K": [45, 44, 44, 34], "600 K": [44, 44, 43, 36], "900 K": [45, 45, 44, 39]}, "c": {"300 K": [260, 260, 260, 280], "600 K": [250, 250, 250, 270], "900 K": [240, 240, 250, 270]}}, "undoped_seebeck_coefficient_microvolt_per_K": {"300 K": 5, "600 K": 8, "900 K": 13}, "undoped_seebeck_coefficient_with_scattering_by_density_of_states_microvolt_per_K": {"300 K": 1, "600 K": 9, "900 K": 9}, "undoped_seebeck_coefficient_by_axis_microvolt_per_K": {"a": {"300 K": -20, "600 K": -36, "900 K": -42}, "c": {"300 K": 14, "600 K": 23, "900 K": 33}}, "undoped_conductivity_over_relaxation_time_1e18_per_ohm_m_s": {"300 K": 120, "600 K": 110, "900 K": 110}, "undoped_conductivity_over_relaxation_time_by_axis_1e18_per_ohm_m_s": {"a": {"300 K": 45, "600 K": 44, "900 K": 45}, "c": {"300 K": 260, "600 K": 250, "900 K": 240}}, "undoped_carriers_of_each_sign_per_cm3": {"300 K": 3.4e+21, "600 K": 3.5e+21, "900 K": 3.5e+21}, "fermi_level_below_the_valence_band_top_eV": {"300 K": [0.66, 0.66, 0.66, 0.72], "600 K": [0.66, 0.66, 0.66, 0.72], "900 K": [0.65, 0.65, 0.66, 0.72]}, "conductivity_mass_in_electron_masses": {"300 K": [1.5, 1.5, 1.5, 1.8], "600 K": [1.6, 1.6, 1.6, 1.8], "900 K": [1.6, 1.6, 1.7, 1.8]}, "seebeck_mass_in_electron_masses": {"300 K": [0.85, 0.84, 0.71, null], "600 K": [0.8, 0.8, 0.77, 0.68], "900 K": [0.95, 0.95, 0.95, 1.0]}, "highest_power_factor_over_relaxation_time_1e10_W_per_m_K2_s": {"300 K": 0.34, "600 K": 0.71, "900 K": 1.9}, "doping_at_that_power_factor_per_cm3": {"300 K": 1e+17, "600 K": 1e+17, "900 K": 1e+21}, "seebeck_coefficient_at_that_power_factor_microvolt_per_K": {"300 K": 5, "600 K": 8, "900 K": 13}, "overlap_of_these_bands_eV": 1.47}, "ground_state": {"method": "r²SCAN", "program": "dft", "energy_above_hull_meV_per_atom": 10, "magnetic_order": "none"}, "notes_on_the_results": {"notes": ["The bands are r²SCAN's, corrected by a fit to HSE06's own levels at 39 k-points. Near the edges the fit misses a point that is left out of it by about 8 meV, on average.", "The bands have an overlap of 1.47 eV, against an overlap of 1.19 eV in r²SCAN with spin–orbit coupling. A narrow gap or an overlap can change much with the method, and these results with it. HSE06 places f bands only roughly, so these results would be unreliable if the narrow f bands of La lay near a band edge, which this calculation doesn't tell.", "Within 0.3 eV of their top, the valence bands have maxima at X (2 valleys). Valleys with a barrier of under 15 meV between them count as one.", "BoltzTraP2 interpolated the bands from 715 k-points that symmetry leaves distinct, and misses further points in and around the overlap by about 3 meV.", "If the real crystal has a gap, even HSE06 may leave it too narrow or closed, since the structure was relaxed without one, which can move the bonds that set it.", "The undoped crystal's own electrons and holes change the coefficient by 10 μV/K or more up to 10²¹ per cm³ at 300 K, up to 10²¹ at 600 K and up to 10²¹ at 900 K, and the second set's often at heavier doping and lower temperature too. Those values, of which some even have their sign reversed, hang on the overlap, and on giving electrons and holes the same relaxation time.", "The undoped values hang on the overlap, and the coefficient above all on the assumption that electrons and holes have the same relaxation time.", "The highest power factor is sought among the dopings of 10¹⁷ to 10²¹ per cm³ that give the coefficient the carriers' own sign, and leave the Fermi level within 0.5 eV of the overlap. At 300, 600 and 900 K it is still rising at one of those limits. At 300, 600 and 900 K its coefficient is under 100 μV/K in size, so the carriers' own conduction of heat would leave a poor thermoelectric.", "The remaining notes are on the crystal's structure and ground state.", "The crystal lies 10 meV per atom above another structure of this formula, one from our own calculations in space group P-1."]}, "run_times": {"this_property": ["r²SCAN+SOC single point with band energies, 17 runs (18 atoms, 216 k-points): from 23 s (bands at 4 k-points) to 53 s (bands at 65 k-points) on 16 vCPUs (AMD EPYC), summing to 12 min.", "Gaussian-process model of a hybrid's correction to the bands, 3 runs: 1 to 2 s each on 4 vCPUs (Intel Xeon), summing to 5 s.", "HSE06+SOC single point with band energies, 5 runs (18 atoms, 45 k-points, bands at 6 k-points, light settings): 99 s to 1.8 min each on 32 vCPUs (AMD EPYC), summing to 8.5 min.", "BoltzTraP2, band interpolation and Boltzmann transport (18 atoms, 17 bands, 715 irreducible k-points): 20 s on 4 vCPUs (Intel Xeon).", "BoltzTraP2, band interpolation and search for valleys (18 atoms, 17 bands, 715 irreducible k-points): 13 s on 4 vCPUs (Intel Xeon).", "Together these used 7.8 vCPU-hours."]}}